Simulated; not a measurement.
{"formula": "CaZn2(PO4)2", "space_group": "P-1", "property": "Seebeck coefficient against doping and temperature", "of": {"carriers": "holes"}, "method": {"name": "Boltzmann equation at a constant relaxation time, on HSE06's bands with spin–orbit coupling, as our own script fitted them to its levels and r²SCAN's", "program": "The DFT code and BoltzTraP2 26.3.1"}, "notes": ["BoltzTraP2 interpolated the bands from 249 k-points that symmetry leaves distinct, and misses further points near the edges by about 1 meV.", "Each mass is that of one parabolic band with as many holes and the same conductivity or Seebeck coefficient.", "The values without an axis are for grains of all orientations side by side. In so low a symmetry the axes are the conductivity's principal ones, which are found anew at each doping and temperature.", "While one sign of carrier conducts, the coefficient depends on how the relaxation time changes with energy, and not on its length. The second set of values has scattering in proportion to the density of states, which in doped crystals missed measurements by more, nearly always falling short, and sometimes had the wrong sign.", "Doping only moves the Fermi level in the static crystal's bands, which is crude at 10²¹ per cm³. Phonon drag and polarons are left out, and whether the crystal can be so doped or so heated isn't calculated.", "The remaining notes are on the crystal's structure and ground state.", "The gap in r²SCAN is typically 20 to 30% too narrow, by our tests."], "caution": "Some of these results are doubtful; see the notes after them.", "values": {"net_doping_per_cm3": [1e+18, 1e+19, 1e+20, 1e+21], "seebeck_coefficient_microvolt_per_K": {"300 K": [719, 521, 323, 124], "600 K": [761, 563, 364, 162], "900 K": [798, 600, 401, 204]}, "seebeck_coefficient_with_scattering_by_density_of_states_microvolt_per_K": {"300 K": [685, 487, 290, 102], "600 K": [743, 544, 346, 146], "900 K": [778, 580, 381, 182]}, "seebeck_coefficient_by_axis_microvolt_per_K": {"best conducting": {"300 K": [724, 525, 327, 127], "600 K": [758, 560, 361, 157], "900 K": [784, 586, 387, 185]}, "second": {"300 K": [712, 513, 315, 117], "600 K": [765, 567, 368, 171], "900 K": [826, 628, 430, 240]}, "third": {"300 K": [707, 508, 310, 112], "600 K": [772, 573, 375, 182], "900 K": [830, 632, 434, 242]}}, "conductivity_over_relaxation_time_1e18_per_ohm_m_s": {"300 K": [0.005, 0.049, 0.49, 4.3], "600 K": [0.0032, 0.032, 0.32, 2.8], "900 K": [0.0022, 0.022, 0.22, 2.0]}, "conductivity_over_relaxation_time_by_axis_1e18_per_ohm_m_s": {"best conducting": {"300 K": [0.01, 0.1, 1.0, 9.1], "600 K": [0.0068, 0.068, 0.67, 5.9], "900 K": [0.0046, 0.046, 0.45, 4.0]}, "second": {"300 K": [0.0029, 0.029, 0.29, 2.4], "600 K": [0.0018, 0.018, 0.18, 1.6], "900 K": [0.0014, 0.014, 0.14, 1.2]}, "third": {"300 K": [0.0016, 0.016, 0.16, 1.3], "600 K": [0.001, 0.01, 0.1, 0.89], "900 K": [0.0008, 0.008, 0.079, 0.73]}}, "fermi_level_below_the_valence_band_top_eV": {"300 K": [-0.16, -0.1, -0.04, 0.03], "600 K": [-0.38, -0.26, -0.14, -0.01], "900 K": [-0.61, -0.43, -0.25, -0.06]}, "conductivity_mass_in_electron_masses": {"300 K": [5.7, 5.7, 5.8, 6.6], "600 K": [8.8, 8.8, 8.9, 10], "900 K": [13, 13, 13, 14]}, "seebeck_mass_in_electron_masses": {"300 K": [5.8, 5.7, 5.7, 4.7], "600 K": [4.0, 4.0, 3.9, 3.4], "900 K": [3.5, 3.5, 3.5, 3.3]}, "highest_power_factor_over_relaxation_time_1e10_W_per_m_K2_s": {"300 K": 7.8, "600 K": 7.7, "900 K": 8.3}, "doping_at_that_power_factor_per_cm3": {"300 K": 5e+20, "600 K": 7e+20, "900 K": 1e+21}, "seebeck_coefficient_at_that_power_factor_microvolt_per_K": {"300 K": 187, "600 K": 196, "900 K": 204}, "gap_of_these_bands_eV": 5.89}, "structure": {"cell": {"a": 4.963, "b": 8.411, "c": 8.955, "alpha": 113.74, "beta": 102.32, "gamma": 94.29}, "sites": [["Ca", "2i", 0.2236, 0.2319, 0.0552], ["Zn", "2i", 0.1631, 0.4213, 0.7156], ["Zn", "2i", 0.3795, 0.11, 0.4134], ["P", "2i", 0.1101, 0.7802, 0.6932], ["P", "2i", 0.3144, 0.7071, 0.1785], ["O", "2i", -0.0073, 0.6697, 0.1471], ["O", "2i", 0.0094, 0.3857, 0.293], ["O", "2i", 0.0405, 0.9395, 0.8299], ["O", "2i", 0.0588, 0.2259, 0.4792], ["O", "2i", 0.3793, 0.7539, 0.0425], ["O", "2i", 0.4243, 0.7876, 0.7025], ["O", "2i", 0.4352, 0.8674, 0.3556], ["O", "2i", 0.4365, 0.5495, 0.1948]], "relaxed_in": "r²SCAN", "starting_structure": "a calculated one from the Materials Project"}, "ground_state": {"method": "r²SCAN", "program": "dft", "energy_above_hull_meV_per_atom": 0, "magnetic_order": "none"}, "notes_on_the_results": {"notes": ["The holes are so heavy that they may hop rather than move in bands, which the calculation assumes.", "The bands are r²SCAN's, corrected by a fit to HSE06's own levels at 38 k-points. Near the edges the fit misses a point that is left out of it by about 3 meV, on average.", "The bands have a gap of 5.89 eV, against a gap of 4.61 eV in r²SCAN with spin–orbit coupling.", "Within 0.3 eV of their top, the valence bands have maxima at the zone-boundary point k = (0.5, 0.5, −0.5) (one valley), at the zone-boundary point k = (0, 0.5, 0) (one valley, 0.15 eV lower), at the zone-boundary point k = (0.5, 0, −0.5) (one valley, 0.25 eV lower) and at the zone-boundary point k = (0.5, 0, −0.5) (one valley, 0.28 eV lower). Here k is in the reciprocal axes of the conventional cell. Valleys with a barrier of under 15 meV between them count as one.", "The highest power factor is sought among the dopings of 10¹⁷ to 10²¹ per cm³ that give the coefficient the carriers' own sign, and leave the Fermi level within 0.5 eV of the gap. At 900 K it is still rising at one of those limits."], "on_the_method": {"known_error": "In our only tests with gaps over 1 eV in r²SCAN, on three oxides and TiCoSb, whose gaps reach 2.2 eV, it fell short of all 14 measured coefficients, typically by a third."}}, "run_times": {"this_property": ["r²SCAN+SOC single point with band energies, 7 runs (26 atoms, 40 k-points): from 28 s (bands at 13 k-points) to 87 s (bands at 69 k-points) on 16 vCPUs (AMD EPYC), summing to 6.8 min.", "Gaussian-process model of a hybrid's correction to the bands, 3 runs: 2 to 3 s each on 4 vCPUs (AMD EPYC), summing to 7 s.", "HSE06+SOC single point with band energies, 3 runs (26 atoms, 12 k-points, light settings): from 1.8 min (bands at 9 k-points) to 2.3 min (bands at 12 k-points) on 32 vCPUs (AMD EPYC), summing to 6.0 min.", "BoltzTraP2, band interpolation and Boltzmann transport (26 atoms, 14 bands, 249 irreducible k-points): 7 s on 4 vCPUs (AMD EPYC).", "BoltzTraP2, band interpolation and search for valleys (26 atoms, 14 bands, 249 irreducible k-points): 4 s on 4 vCPUs (AMD EPYC).", "Together these used 5.0 vCPU-hours."]}}